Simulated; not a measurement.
{"formula": "Ca5Ni3", "space_group": "I4/mcm", "property": "plasma frequency and Fermi velocity", "method": {"name": "r²SCAN", "program": "The DFT code and BoltzTraP2 26.3.1", "known_error": "In our tests on 28 metals, its plasma frequencies missed the measured ones by 13% in the median and were mostly too high, most of all in the magnets Fe and FeSn, at 1.7 and 2.6 times the measured."}, "notes": ["BoltzTraP2 interpolated the bands from 905 irreducible k-points. The sums over the Fermi surface are at 300 K, without spin–orbit coupling. The plasma frequency is Drude's, unscreened. All electrons are taken to have one mean free path λ, which isn't calculated. Correlations that make electrons heavier are left out."], "values": {"plasma_frequency_eV": 1.97, "rms_fermi_velocity_1e5_m_per_s": 2.44, "resistivity_times_mean_free_path_1e-16_ohm_m2": 35.3, "lowest_plasma_frequency_eV": 1.84, "highest_plasma_frequency_eV": 2.19, "resistivity_times_mean_free_path_along_best_axis_1e-16_ohm_m2": 28.7, "resistivity_times_mean_free_path_along_worst_axis_1e-16_ohm_m2": 39.9}, "structure": {"cell": {"a": 7.405, "c": 14.381}, "sites": [["Ca", "4c", 0, 0, 0], ["Ca", "16l", 0.1749, 0.6749, 0.1418], ["Ni", "4a", 0, 0, 0.25], ["Ni", "8h", 0.3916, 0.8916, 0]], "relaxed_in": "r²SCAN", "starting_structure": "a calculated one, made by putting other elements into a structure from the Materials Project or the Crystallography Open Database and relaxing it with the learned potential PET-OMat"}, "ground_state": {"method": "r²SCAN", "program": "dft", "energy_above_hull_meV_per_atom": 93, "magnetic_order": "none"}, "notes_on_the_results": {"notes": ["The plasma frequency is 1.84 eV in the ab plane and 2.19 along c, with a root mean square of 1.97. On their own k-mesh, these sums have 0.61 states per eV and atom at the Fermi level.", "The resistivity times λ is 39.9 × 10⁻¹⁶ Ω m² in the ab plane and 28.7 along c, with a harmonic mean of 35.3."]}, "run_times": {"this_property": ["r²SCAN single point with band energies, 9 runs (16 atoms, 147 k-points): from 12 s (bands at 27 k-points) to 63 s (bands at 905 k-points) on 16 vCPUs (AMD EPYC), summing to 5.8 min.", "BoltzTraP2, band interpolation and Boltzmann transport, 5 runs (16 atoms, 8 bands): from 2 s (27 irreducible k-points) to 7 s (905 irreducible k-points) on 4 vCPUs (AMD EPYC), summing to 17 s.", "Together these used 93 vCPU-minutes."]}}